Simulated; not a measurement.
{"formula": "Sr3AsN", "space_group": "Pnma", "property": "lattice thermal conductivity", "of": {"temperature_K": 300}, "method": {"name": "the phonons' Boltzmann equation with three-phonon, four-phonon and isotope scattering, and wave-like tunnelling between branches, on forces from r²SCAN+rVV10", "program": "Our DFT code, phono3py 4.13 and FourPhonon 1.3, with our own scripts for the force constants", "known_error": "In our test of r²SCAN near 300 K on 44 crystals that are bonded in three dimensions, it lay typically 13% above single crystals' measured values and 50% above polycrystals', and one in ten was off by a factor of 2."}, "notes": ["The crystal is taken as perfectly ordered, and any mixing of its elements on one kind of site, as in a solid solution, would usually lower the conductivity, and greatly if their masses differ widely.", "The conductivity is a mean over directions, for the perfect lattice as it is at 0 K, whether or not that survives to this temperature.", "The force constants were fitted to the forces in 70 randomly displaced supercells, with Born charges found by perturbation theory in our DFT code with r²SCAN.", "The strongest bonds set the cubic forces' share, which says little of a loosely held atom.", "The carriers' medians are weighted by the heat that each mode carries, and that of the free path needn't be the product of the other two. These medians follow whichever modes still carry the heat, so more scattering can raise them.", "Branches are counted from the lowest at each wavevector.", "The phonons' mesh has 405 wavevectors, and a listed mode's share of the heat is that of all its equivalent wavevectors together. The modes nearest Γ also stand for the longer waves that the mesh misses, so their shares, and those of the lowest frequencies, depend on the mesh.", "Tunnelling between branches is in the conductivity, and is left out of the shares of the heat and of the medians.", "An element's sites are numbered in the order in which the structure lists them.", "Wavevectors q are in the reciprocal axes of the conventional cell.", "The remaining notes are on the crystal's structure and ground state.", "The gap in r²SCAN+rVV10 is typically 20 to 30% too narrow, by our tests."], "values": {"conductivity_W_per_m_K": 1.7, "conductivity_by_axis_W_per_m_K": {"a": 1.6, "b": 1.9, "c": 1.7}, "isotopically_pure_conductivity_W_per_m_K": 1.7, "conductivity_in_100_nm_grains_W_per_m_K": 1.4, "conductivity_by_axis_within_one_100_nm_grain_W_per_m_K": {"a": 1.3, "b": 1.6, "c": 1.4}, "frequency_below_which_heat_is_carried_in_100_nm_grains_cm-1": {"50%": 76, "90%": 326}, "percent_of_heat_by_the_lowest_three_branches_in_100_nm_grains": 37, "lattice_thermal_diffusivity_mm2_per_s": 1.1, "isochoric_heat_capacity_MJ_per_m3_K": 1.49, "heat_carriers": {"median_free_path_nm": 4.5, "median_speed_km_per_s": 2.4, "median_lifetime_ps": 3.1, "percent_of_heat_capacity_that_carries_half_the_heat": 2.4}, "frequency_below_which_heat_is_carried_cm-1": {"50%": 50, "90%": 312}, "percent_of_heat_by_frequency_cm-1": {"0 to 50": 50, "50 to 100": 19, "100 to 150": 8, "150 to 200": 5, "200 to 250": 1, "250 to 300": 4, "300 to 350": 9, "over 350": 4}, "percent_of_heat_by_branch": {"1": 14, "2": 19, "3": 15, "4": 1, "5": 2, "6": 1, "7 to 60": 47}, "modes_that_carry_the_most_heat": [{"branch": 3, "at": "q = (0, 0, 1/9)", "equivalent_wavevectors": 2, "frequency_cm-1": 23, "speed_km_per_s": 4.1, "lifetime_ps": 40, "percent_of_heat": 3.2}, {"branch": 2, "at": "q = (1/9, 0, 0)", "equivalent_wavevectors": 2, "frequency_cm-1": 15, "speed_km_per_s": 2.8, "lifetime_ps": 74, "percent_of_heat": 2.8}, {"branch": 3, "at": "q = (1/9, 1/5, 0)", "equivalent_wavevectors": 4, "frequency_cm-1": 38, "speed_km_per_s": 4.1, "lifetime_ps": 15, "percent_of_heat": 2.5}, {"branch": 1, "at": "q = (1/9, 1/5, 1/9)", "equivalent_wavevectors": 8, "frequency_cm-1": 25, "speed_km_per_s": 2.4, "lifetime_ps": 25, "percent_of_heat": 2.4}, {"branch": 3, "at": "q = (0, 1/5, 1/9)", "equivalent_wavevectors": 4, "frequency_cm-1": 39, "speed_km_per_s": 4.3, "lifetime_ps": 11, "percent_of_heat": 2.1}, {"branch": 2, "at": "q = (0, 1/5, 0)", "equivalent_wavevectors": 2, "frequency_cm-1": 19, "speed_km_per_s": 2.8, "lifetime_ps": 42, "percent_of_heat": 2.1}, {"branch": 2, "at": "q = (1/9, 0, 1/9)", "equivalent_wavevectors": 4, "frequency_cm-1": 20, "speed_km_per_s": 2.7, "lifetime_ps": 33, "percent_of_heat": 2.0}, {"branch": 2, "at": "q = (0, 0, 1/9)", "equivalent_wavevectors": 2, "frequency_cm-1": 14, "speed_km_per_s": 2.7, "lifetime_ps": 53, "percent_of_heat": 1.9}], "heat_capacity_weighted_anharmonic_linewidth_percent_of_frequency": 3.6, "cubic_forces_at_classical_thermal_displacements_percent_of_harmonic": 18, "four_phonon_percent_of_heat_carrying_phonons_scattering": 11, "tunnelling_percent_of_conductivity": 19}, "structure": {"cell": {"a": 7.204, "b": 10.139, "c": 7.126}, "sites": [["Sr", "4c", 0.0159, 0.25, 0.0636], ["Sr", "8d", 0.21, 0.0336, 0.7096], ["As", "4c", 0.4642, 0.25, 0.9929], ["N", "4a", 0, 0, 0]], "relaxed_in": "r²SCAN+rVV10", "starting_structure": "a calculated one from the Open Quantum Materials Database"}, "ground_state": {"method": "r²SCAN+rVV10", "program": "our DFT code", "energy_above_hull_meV_per_atom": 0, "magnetic_order": "none"}, "notes_on_the_results": {"notes": ["The conductivity would be 11% higher without four-phonon scattering, and 3% lower in the relaxation-time approximation.", "Our own correction for the longest sound waves, which phono3py's mesh samples poorly, gives 10% of the conductivity.", "The grains' walls are taken to scatter every phonon. The conductivity in grains includes 0.32 W/(m K) of tunnelling, which was calculated again with the walls' scattering added to the modes' widths. The values by axis within one grain include tunnelling.", "Tunnelling isn't calculated again for the mean values without four-phonon scattering and with one isotope of each element, but is held at 0.32 W/(m K).", "By the fitted force constants, the lowest optical mode at Γ is 47 cm⁻¹, with 97% of its kinetic energy on Sr (69% on Sr2 and 29% on Sr1); and the lowest mode of the waves that double the cell, at q = (0, 1/2, 1/2), is 31 cm⁻¹, with 78% of its kinetic energy on Sr (48% on Sr1 and 29% on Sr2) and 21% on As. Under 40 cm⁻¹ the fit can be off by tens of cm⁻¹, and can hide a weak instability. A mode can be low because its atoms are heavy, so these shares needn't show which atom is held most loosely.", "A separate calculation of its harmonic spectrum, by frozen waves, found no imaginary mode at its own wavevectors.", "The remaining notes are on the crystal's structure and ground state.", "An estimate puts this formula's other structure higher. It rests on a stored DFT result in VASP's r²SCAN+rVV10, shifted by a fit to the scale of our DFT code's r²SCAN+rVV10. Only the shift depends on a structure that a learned potential relaxed."]}, "run_times": {"this_property": ["Drawing of randomly displaced supercells: 2 s on 4 vCPUs (AMD EPYC).", "Our DFT code, r²SCAN+rVV10 single point, 74 runs: from 13 s (60 atoms, 4 k-points) to 84 s (100 atoms, 12 k-points) on 16 vCPUs (AMD EPYC), summing to 35 min.", "Our DFT code, r²SCAN DFPT permittivity and Born charges with their ground state (20 atoms, 54 k-points, further k-points of its own for the field's response): 53 s on 16 vCPUs (AMD EPYC).", "phono3py and FourPhonon, phonon Boltzmann transport with three-phonon scattering and randomly sampled four-phonon processes, after a fit of force constants to given forces (20 atoms, 405 three-phonon q-points): 4.0 min on 16 vCPUs (Intel Xeon).", "Together these used 11 vCPU-hours."]}}